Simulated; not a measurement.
{"formula": "SrCuSb", "space_group": "P6_3/mmc", "property": "lattice thermal conductivity", "of": {"temperature_K": 600}, "method": {"name": "the phonons' Boltzmann equation with three-phonon, four-phonon and isotope scattering but none by electrons, and wave-like tunnelling between branches, on forces from r²SCAN+rVV10", "program": "The DFT code, phono3py 4.13 and FourPhonon 1.3, with our own scripts for the force constants", "known_error": "In our test of r²SCAN near 300 K on 44 crystals that are bonded in three dimensions, it lay typically 13% above single crystals' measured values and 50% above polycrystals', and one in ten was off by a factor of 2. None of those was a metal or a magnet, or held hydrogen."}, "notes": ["The crystal is taken as perfectly ordered, and any mixing of its elements on one kind of site, as in a solid solution, would usually lower the conductivity, and greatly if their masses differ widely.", "The conductivity is a mean over directions, for the perfect lattice as it is at 0 K, whether or not that survives to this temperature.", "The force constants were fitted to the forces in 92 randomly displaced supercells, without the long-range forces of Born charges, for which the crystal's gap in r²SCAN+rVV10 is too narrow.", "The strongest bonds set the cubic forces' share, which says little of a loosely held atom.", "The carriers' medians are weighted by the heat that each mode carries, and that of the free path needn't be the product of the other two. These medians follow whichever modes still carry the heat, so more scattering can raise them.", "Branches are counted from the lowest at each wavevector.", "The phonons' mesh has 2,025 wavevectors, and a listed mode's share of the heat is that of all its equivalent wavevectors together. The modes nearest Γ also stand for the longer waves that the mesh misses, so their shares, and those of the lowest frequencies, depend on the mesh. The four-phonon rates are sampled at random, so the lifetime and share of a mode that is scattered mostly that way can be far off.", "Tunnelling between branches is in the conductivity, and is left out of the shares of the heat and of the medians.", "The grains' walls are taken to scatter every phonon. The values by axis within one grain have the bulk crystal's tunnelling.", "As calculated, the crystal has no gap, or one of under 0.1 eV. Heat that electrons carry, which is most of a good metal's, is left out, and so is their scattering of phonons.", "The heat capacity and the diffusivity too are the vibrations' alone.", "Wavevectors q are in the reciprocal axes of the conventional cell.", "The values leave out spin–orbit coupling."], "caution": "The crystal's structure or ground state is in some doubt; see the notes after the results.", "values": {"conductivity_W_per_m_K": 2.4, "conductivity_by_axis_W_per_m_K": {"a": 2.8, "b": 2.8, "c": 1.6}, "isotopically_pure_conductivity_W_per_m_K": 2.4, "conductivity_in_100_nm_grains_W_per_m_K": 1.9, "conductivity_by_axis_within_one_100_nm_grain_W_per_m_K": {"a": 2.3, "b": 2.3, "c": 1.2}, "frequency_below_which_heat_is_carried_in_100_nm_grains_cm-1": {"50%": 64, "90%": 120}, "percent_of_heat_by_the_lowest_three_branches_in_100_nm_grains": 61, "lattice_thermal_diffusivity_mm2_per_s": 1.5, "isochoric_heat_capacity_MJ_per_m3_K": 1.6, "heat_carriers": {"median_free_path_nm": 13, "median_speed_km_per_s": 2.2, "median_lifetime_ps": 6.4, "percent_of_heat_capacity_that_carries_half_the_heat": 2.4}, "frequency_below_which_heat_is_carried_cm-1": {"50%": 56, "90%": 111}, "percent_of_heat_by_frequency_cm-1": {"0 to 20": 9, "20 to 40": 21, "40 to 60": 24, "60 to 80": 22, "80 to 100": 10, "100 to 120": 6, "120 to 140": 4, "over 140": 4}, "percent_of_heat_by_branch": {"1": 17, "2": 21, "3": 30, "4": 6, "5": 8, "6": 3, "7 to 18": 15}, "modes_that_carry_the_most_heat": [{"branch": 3, "at": "q = (1/15, 0, 0)", "equivalent_wavevectors": 6, "frequency_cm-1": 27, "speed_km_per_s": 4.6, "lifetime_ps": 35, "percent_of_heat": 5.1}, {"branch": 3, "at": "q = (1/15, 0, 1/9)", "equivalent_wavevectors": 12, "frequency_cm-1": 31, "speed_km_per_s": 4.3, "lifetime_ps": 18, "percent_of_heat": 3.6}, {"branch": 2, "at": "q = (1/15, 0, 0)", "equivalent_wavevectors": 6, "frequency_cm-1": 16, "speed_km_per_s": 2.7, "lifetime_ps": 48, "percent_of_heat": 2.4}, {"branch": 3, "at": "q = (0, 0, 1/9)", "equivalent_wavevectors": 2, "frequency_cm-1": 14, "speed_km_per_s": 3.4, "lifetime_ps": 110, "percent_of_heat": 2.1}, {"branch": 1, "at": "q = (1/15, 0, 1/9)", "equivalent_wavevectors": 12, "frequency_cm-1": 16, "speed_km_per_s": 2.3, "lifetime_ps": 32, "percent_of_heat": 1.8}, {"branch": 3, "at": "q = (1/15, 1/15, 1/9)", "equivalent_wavevectors": 12, "frequency_cm-1": 48, "speed_km_per_s": 4.2, "lifetime_ps": 10, "percent_of_heat": 1.6}, {"branch": 3, "at": "q = (2/15, 0, 1/9)", "equivalent_wavevectors": 12, "frequency_cm-1": 55, "speed_km_per_s": 4.3, "lifetime_ps": 10, "percent_of_heat": 1.6}, {"branch": 2, "at": "q = (1/15, 0, 1/9)", "equivalent_wavevectors": 12, "frequency_cm-1": 19, "speed_km_per_s": 2.6, "lifetime_ps": 18, "percent_of_heat": 1.4}], "heat_capacity_weighted_anharmonic_linewidth_percent_of_frequency": 2.6, "cubic_forces_at_classical_thermal_displacements_percent_of_harmonic": 28, "four_phonon_percent_of_heat_carrying_phonons_scattering": 16, "tunnelling_percent_of_conductivity": 4}, "structure": {"cell": {"a": 4.494, "c": 8.806}, "sites": [["Sr", "2a", 0, 0, 0], ["Cu", "2c", "1/3", "2/3", 0.25], ["Sb", "2d", "1/3", "2/3", 0.75]], "relaxed_in": "r²SCAN+rVV10", "starting_structure": "a calculated one from the Materials Project"}, "ground_state": {"method": "r²SCAN+rVV10", "program": "dft", "energy_above_hull_meV_per_atom": 0, "magnetic_order": "none"}, "notes_on_the_results": {"notes": ["The conductivity would be 23% higher without four-phonon scattering, and 1% lower in the relaxation-time approximation.", "Our own correction for the longest sound waves, which phono3py's mesh samples poorly, gives 8% of the conductivity.", "Tunnelling isn't calculated again for the mean values without four-phonon scattering, with one isotope of each element and in grains, but is held at 0.10 W/(m K).", "By the fitted force constants, the lowest optical mode at Γ is 68 cm⁻¹, moving the atoms mostly perpendicular to c, with 61% of its kinetic energy on Sb and 39% on Cu; and the lowest mode of the waves that double the cell, at A, is 43 cm⁻¹, moving the atoms mostly perpendicular to c, with 47% of its kinetic energy on Sb, 27% on Cu and 26% on Sr.", "A separate calculation of its harmonic spectrum, by frozen waves, found no imaginary mode at its own wavevectors.", "The remaining notes are on the crystal's structure and ground state.", "In r²SCAN+rVV10, a gap as narrow as this crystal's is often half the real one, or less."]}, "run_times": {"this_property": ["Drawing of randomly displaced supercells: 1 s on 4 vCPUs (AMD EPYC).", "r²SCAN+rVV10 single point, 96 runs: from 13 s (18 atoms, 36 k-points) to 48 s (30 atoms, 64 k-points) on 16 vCPUs, summing to 43 min.", "phono3py and FourPhonon, phonon Boltzmann transport with three-phonon scattering and randomly sampled four-phonon processes, after a fit of force constants to given forces (6 atoms, 2,025 three-phonon q-points): 2.8 min on 16 vCPUs (AMD EPYC).", "Together these used 12 vCPU-hours."]}}